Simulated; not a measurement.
{"film": "Rh", "face": "Rh(111)", "precursor": "Rh(C2H4)2(acac)", "co_reactants": ["N2H4"], "abbreviations": {"Hacac": "acetylacetone (enol), C5H8O2", "acac": "acetylacetonate, C5H7O2"}, "about": "A calculated cycle of thermal atomic layer deposition (ALD), in growth on one face of the film itself, so it says nothing of nucleation on another material. Its values are calculated, and use a measurement only where they say so. The precursor and the process may never have been tried, and volatility wasn't calculated. * marks an adsorbed species, (g) a gas and (s) a solid. Formulas show which atoms are joined, and no multiple bonds.", "caveat": "In rev-vdW-DF2's tests of this slab with Cl, CO and an adatom, a finer k-mesh than the energies' moved an energy of adsorption by up to 0.01 eV (0.6%), a wider cell (where the site was the same) by 0.04 eV (2.1%), and more held layers by 0.06 eV (3.0%), where the percentages are of those energies' mean size. The clean slab has no moment in rev-vdW-DF2, but r²SCAN+rVV10 has a magnetic state that is 3 meV an atom lower, which isn't used.", "series": ["Thermal ALD on Rh(111) with N2H4, in which the metal's precursor changes", "Thermal ALD on Rh(111) from Rh(C2H4)2(acac), in which the co-reactant changes", "Thermal ALD from Rh(C2H4)2(acac) and N2H4, in which the film or its face changes"], "conditions": "Rh(C2H4)2(acac) at 10 Pa for 2 s, then N2H4 at 100 Pa for 10 s, each followed by 5 s in vacuum.", "method": {"slab": "The slab was cut from the crystal at rev-vdW-DF2's lattice (a = 3.811 Å), and is 6.6 Å thick, with its lowest 50% of atoms held.", "dft": "Plane-wave PAW DFT in our DFT code. Each adsorbed fragment and each step was calculated alone on a slab about 11 to 14 Å wide. Learned potentials proposed poses and paths, and rev-vdW-DF2 gave the structures and the adsorbates' harmonic vibrations. r²SCAN+rVV10, optB88-vdW and RPBE are single points on those. optB88-vdW is close kin to rev-vdW-DF2, so their agreement shows little. RPBE has no dispersion, and can leave a molecule unbound on those structures, which acts as a false barrier to its landing, so its kinetics means little for bulky precursors.", "network": "The steps were listed by rule: the loss of each ligand, the scissions of small fragments, chosen transfers of H and of ligands, and the ways to volatile products. A step outside that list may be faster. A metal complex or silane that any of our cycles doses is taken only in the pose in which it lands, even where a step makes it on the face. Some have a form that is lower by 0.2 to about 2 eV, so such a step can be far too slow. A larger ligand breaks down only by the one or two routes that a rough search with the learned potential PET-MAD found easiest, and takes H in one order. That choice matters: for one Ru precursor, adding other cycles' carbon fragments cut the growth 7 to 600 times, and the precursor's own deposition thousands of times.", "rates": "Harmonic transition-state theory, on the adsorbates' own modes less a saddle's lowest, with those under 50 cm⁻¹ raised to that, and ideal gases with their full entropy. There's no tunnelling, and equivalent paths count once. Diffusion and a molecule's landing in its adsorbed state are assumed to have no barrier. An atom joins or leaves a solid, with no barrier, as a bare adatom. On a flat face a lone one usually lies well above the solid, so the last ligand may leave more easily at a real step or island. A metal atom can also do so with one of the face's O, as at a kink, and in a further run with one halogen. Either can give etching, which may or may not be real. Where DFT's layers of a compound film's own elements, or of Al or Zn, gather into islands, atoms also pass straight between those and the solids, which can speed etching as well as growth, though a step's values are a lone adatom's. Other atoms first have to leave theirs.", "simulation": "Our own mean-field rate equations, with 15 sites a nm² and nothing fitted to measurements, ran from the clean face for up to 100 cycles. Residues can go on building up for thousands, so even a growth that isn't marked as still changing may later fall, or stop. By-products never return, one with a metal, Si or B but no C or H leaves no faster than its vapour pressure in that functional allows (where it isn't also a reactant, and the calculated solids and 100 Pa of O2 can make it up; RPBE's is often many powers of ten above the others', and can give false etching), and the face keeps its structure. In a cycle, residues stay on top and block the face, and a solid that their chemical potentials favour is only noted. The precursor was also run by itself, on the steps that all its cycles on this face share, and once more with its metal's carbides, nitrides, oxides and phosphides free to grow and one atomic layer of the film within reach. Any carbon of its own can also become graphite, with no barrier, in a third such run, and in no other. In those three its own O, and its N except on a nitride, are crowded as its other fragments are. No other solid has a surface of its own, so the model can miss the growth of an oxide that ends a real window. The cycles ended sooner only where they repeated exactly, or were very slow to integrate. Any others are marked as still changing if their deposit varied by over 5% plus 0.005 atoms a nm² in the last 30, unless they swing. A swing's mean can depend on the time steps. Bare foreign adatoms that are under 1e-20 a site name no solid, unless the face also holds islands of them, or bare carbon chains.", "crowding": "A fragment's binding weakens as in DFT's layers of it, or of one with the same two or more atoms other than H, and steeply beyond the densest, which a small cell can make too sharp for a large ligand. Any other, and NH3, is raised by the layer's spreading pressure times its van der Waals footprint, and if it's volatile by at most its binding. Any attraction in DFT's layers is left out, unless single atoms gather into islands. A gas with a calculated vapour pressure counts as volatile above 1e-4 Pa, a sharp switch that can itself start or stop the growth. Only this cycle's own layers lend their curves, so another cycle on this face may crowd the same fragment differently. A molecule that may lie on top of the layer takes almost no room, so one that evaporates slowly can pile up past a layer. A metal complex's saddle is raised as its reactants are, and any other by the mean of its two sides. There are no hydrogen bonds between unlike species, so NH3 and H2O are hindered too much. In 5678 of our rev-vdW-DF2 calculations of a fragment or a saddle in a layer of another, made after this rule was chosen, the mean rise was 0.52 eV, and 0.80 eV by this rule, whose mean error was 0.50 eV (77% of the rises' mean size). 40% of those layers were of O, CO, Cl or F, and 75% on pure metals. A full layer can jam, since a step's products need their whole size in it, which can give a false lack of growth. Growth can be very sensitive to those sizes: making one residue 7% smaller cut one cycle's a hundredfold, and giving fragments that differ only in H their own sizes, in place of one, moved some onsets by over 200 K, in several functionals alike. The model also assumes that H crowds only H, that bare metal atoms crowd only each other, that a co-reactant's own O, N, halogen, Si, B, Al or Zn species crowd only each other (but for O beside a halide or oxide precursor), and that all the rest crowd each other. In DFT's layers those groups do crowd each other. The assumption stands in for a real layer's defects and for reactions on top of it, so the groups' amounts can add up to more than a real face holds. One further run has a single group. Where a layer was calculated in two cells, and its lone fragment binds more strongly in the wider one than in the narrower, that gain is left out, as is any smaller repulsion."}, "checks_against_measurements": ["This model missed our pass mark against published processes (70% of each outcome right, and temperatures within 50 K, better than guessing their median and 75% in order). So did an earlier version, whose cases guided its changes. It ran at its own doses, on flat faces, and is fitted to no case, but wasn't built blind to any. Growth counted, self-limited or not, at any temperature that the paper tried, unless one foreign solid stayed favoured. The figures are rev-vdW-DF2's. Its new cases are too few for a pass. Of 6 processes that grew the metal, it grew it in 3, but all of those are just old cases with one more dose. In 6 that grew an oxide or a nitride, it grew no metal, but nothing else either. For 7 precursors, its temperatures of decomposition were a mean 219 K from the published ones (42% of the absolute temperature; +162 K with its sign), or 120 K (23%; +40 K) if their carbon can become graphite, against 85 K for guessing their median. Many of the published ones are only upper bounds, and one is disputed. On the old cases, which are no test of the changes, it grew the metal in 19 of the 24 that did (RPBE in 4, and rev-vdW-DF2 in 2 if every adsorbate crowds every other), and wrongly in 3 of the 11 that didn't. It was off by 78 K (16%; +58 K) in 18 lowest reported temperatures of growth, against 47 K for guessing, and by 267 K (50%; +255 K) in 8 of decomposition, or 126 K (24%; +37 K) with graphite, against 86 K. Temperatures outside 50 to 650 °C count as those ends, and without graphite 9 of the 15 precursors didn't decompose below 650 °C. Most of the processes that grew the metal burn the ligands of Ru, Rh or Ir, and none confirms the model's growth from a chloride, or of a silicide or an aluminide.", "Against the tabulated enthalpies of 26 whole reactions of 12 precursors (halides, carbonyls and RuO₄), for each molecule of precursor, the mean absolute error was 1.57 eV (47% of the mean size) in rev-vdW-DF2, 1.59 (47%) in r²SCAN+rVV10, 1.94 (57%) in optB88-vdW and 1.76 (52%) in RPBE. Every one was too far uphill in every method, so the methods' spread doesn't show this error. VASP repeated three of them in all but RPBE, and was a further 0.05 to 0.36 eV uphill (2% to 13% of the error). In rev-vdW-DF2, 93 differences between them of over 0.3 eV (5.1 on average) were 15% off, and 95% had the right sign. So rev-vdW-DF2 missed our pass mark (0.5 eV and 15%). For 3 that burn two precursors' ligands, the mean absolute error was 5.53 eV (8.9% of the mean size) in rev-vdW-DF2, 4.46 (7.1%) in r²SCAN+rVV10, 5.67 (9.1%) in optB88-vdW and 4.88 (7.8%) in RPBE. So rev-vdW-DF2 missed our pass mark (the same).", "Against 15 barriers of small molecules on Ru, Rh, Ir and NiAl, derived from measurements (three are those of functionals that match molecular beams, one of them RPBE), the mean absolute error was 0.41 eV (46% of the mean size) in rev-vdW-DF2, 0.50 (55%) in r²SCAN+rVV10, 0.35 (39%) in optB88-vdW and 0.16 (18%) in RPBE. On average rev-vdW-DF2 put the 7 from the gas 0.56 eV (77%) too low, the 5 splittings on the surface 0.29 eV (31%) too low and the 3 recombinations 0.28 eV (22%) too high. In rev-vdW-DF2, 29 differences between them of over 0.2 eV (0.87 on average) were 58% off, and 86% had the right sign. So rev-vdW-DF2 missed our pass mark (0.2 eV and 25%, with differences under 50% off and 85% right in sign). RPBE met it. Trends between faces are barely tested. No measured case had a halogen, a precursor or a large ligand, or was on Mo or a silicide.", "Against 9 binding energies of H, O and small molecules on Ru, Rh and Ir, derived from measurements, the mean absolute error was 0.33 eV (29% of the mean size) in rev-vdW-DF2, 0.49 (43%) in r²SCAN+rVV10, 0.33 (29%) in optB88-vdW and 0.29 (25%) in RPBE. In rev-vdW-DF2, all of them were too strong. RPBE's error is mostly that of NH₃ and two alkanes, which it binds too weakly or not at all. In rev-vdW-DF2, 7 differences between them of over 0.2 eV (0.61 on average) were 25% off, and 100% had the right sign. So rev-vdW-DF2 missed our pass mark (0.2 eV and 25%, with differences under 50% off and 85% right in sign). Trends between faces are barely tested. No measured case had a halogen, a precursor or a large ligand, or was on Mo or a compound."], "this_network": {"fragments": 66, "steps": {"with a saddle": 103, "with an estimated top": 1}, "layers": 18}, "how_steps_are_given": "Each functional's list is the reaction energy and the barrier (electronic, in eV), and log10 of the rate constant per second at 200, 300 and 400 °C. All are for the bare face, and count from reactants that lie apart, so crowding changes them. A rate is the constant times each reactant's coverage, and a landing's is for one site at its dose's pressure. The bonds and the prefactor are rev-vdW-DF2's, and the prefactor goes with the electronic barrier at 300 °C. The lists of fastest steps rank only scissions, chosen transfers and desorption, and not additions or most other reverse steps, which may be faster.", "cycle": {"simulation": "rev-vdW-DF2's at 325 °C", "outcome": "self-limited growth", "its last cycle's balance for each Rh atom, to two figures, without traces but with side reactions, which an endless supply of gas can make huge": "Rh(C2H4)2(acac)(g) + 110 N2H4(g) → Rh(s) + 1.3 C2H4(g) + 38 NHNH(g) + 4.3 HCN(g) + 2 CO(g) + 190 H2(g) + 72 N2(g) + 0.53 NH3(g)", "route": "One closed route along that cycle's net flows, for one unit of Rh. Others run beside it, so its net reaction needn't be the balance.", "net": {"reaction": "Rh(C2H4)2(acac)(g) + 3/2 N2H4(g) → Rh(s) + 2 C2H4(g) + 3 HCN(g) + 2 CO(g) + 5 H2(g)", "electronic energy, and free energy at 200, 300 and 400 °C with each gas at 1 bar, in eV": {"rev-vdW-DF2": [6.91, -1.1, -2.45, -3.81], "r²SCAN+rVV10": [7.91, -0.1, -1.45, -2.81], "optB88-vdW": [6.52, -1.49, -2.84, -4.2], "RPBE": [5.6, -2.41, -3.76, -5.12]}, "agreement": "The functionals agree on the sign at 300 °C, where they differ by up to 2.31 eV, or 88% of its mean size.", "by_other_methods": {"about": "Enthalpy at 298 K, partly from measurement. The gases and the solid's free atoms are in each method, in Gaussians, with rev-vdW-DF2's vibrations. The atoms condense by their elements' measured enthalpies of sublimation (CRC Handbook, 2000), and a compound forms from its elements in rev-vdW-DF2. It has no spin–orbit coupling, whose lowering of a heavy atom would put deposition further downhill. No rate or simulation uses it. Against the tabulated enthalpies of 12 reductions of gaseous halides and oxides by H₂, the mean absolute error was 0.46 eV (20% of the mean size) in ωB97M-V, 0.55 (23%) in ωB97M(2) and 0.35 (15%) in CCSD(T). So ωB97M-V missed our pass mark (0.5 eV and 15%). On the 26 reactions by which the slabs' methods were checked, the mean absolute error was 0.72 eV (21% of the mean size) in ωB97M-V, 0.85 (25%) in ωB97M(2) and 0.32 (9.4%) in CCSD(T). On the 3 that burn ligands, the mean absolute error was 1.68 eV (2.7% of the mean size) in ωB97M-V, 1.68 (2.7%) in ωB97M(2) and 0.32 (2.1%) in CCSD(T) (on the 1 that gave a value). No scored case had Rh or Ir.", "enthalpy_at_25_°C_eV": {"CCSD(T)": 3.92, "ωB97M-V": 4.25, "ωB97M(2)": 4.39}}}, "doses": [{"dose": "Rh(C2H4)2(acac)", "sum": "Rh(C2H4)2(acac)(g) → Rh(s) + 2 C2H4(g) + 2 CO(g) + 7/2 H2(g) + 3 C*", "steps": [{"step": "Rh(C2H4)2(acac)(g) → Rh(C2H4)2(acac)*", "rev-vdW-DF2": [-2.46, 0.0, 3.7, 3.7, 3.6], "r²SCAN+rVV10": [-3.12, 0.0, 3.7, 3.7, 3.6], "optB88-vdW": [-2.48, 0.0, 3.7, 3.7, 3.6], "RPBE": [0.47, 0.47, -8.3, -7.4, -6.8]}, {"step": "Rh(C2H4)2(acac)* → Rh(CH3C(O)CHC(CH2)O)(C2H4)2* + H*", "rev-vdW-DF2": [-0.34, 0.45, 9.5, 10.1, 10.5], "r²SCAN+rVV10": [-0.42, 0.39, 10.1, 10.6, 10.9], "optB88-vdW": [-0.22, 0.54, 8.4, 9.2, 9.8], "RPBE": [-0.2, 0.55, 8.3, 9.1, 9.7], "bonds_at_the_saddle": "C–H 1.40 Å", "log10_prefactor": 14.0}, {"step": "Rh(CH3C(O)CHC(CH2)O)(C2H4)2* → Rh(C2H4)2* + CH3C(O)CHC(CH2)O*", "rev-vdW-DF2": [0.05, 0.43, 9.0, 9.8, 10.4], "r²SCAN+rVV10": [0.03, 0.37, 9.6, 10.3, 10.8], "optB88-vdW": [0.04, 0.36, 9.7, 10.4, 10.9], "RPBE": [-0.23, 0.31, 10.2, 10.8, 11.2], "bonds_at_the_saddle": "Rh–O 2.47 Å", "log10_prefactor": 13.6}, {"step": "CH3C(O)CHC(CH2)O* → CH2C(O)CHC(CH2)O* + H*", "rev-vdW-DF2": [-0.4, 0.26, 10.7, 10.9, 11.1], "r²SCAN+rVV10": [-0.52, 0.2, 11.3, 11.4, 11.6], "optB88-vdW": [-0.29, 0.39, 9.3, 9.8, 10.2], "RPBE": [-0.12, 0.52, 7.9, 8.7, 9.2], "bonds_at_the_saddle": "C–H 1.44 Å", "log10_prefactor": 13.2}, {"step": "CH2C(O)CHC(CH2)O* → CH2C(O)CHC(CH)O* + H*", "rev-vdW-DF2": [0.54, 1.13, 3.2, 5.1, 6.4], "r²SCAN+rVV10": [0.63, 1.24, 2.0, 4.1, 5.5], "optB88-vdW": [0.62, 1.2, 2.4, 4.4, 5.8], "RPBE": [0.38, 0.99, 4.7, 6.3, 7.4], "bonds_at_the_saddle": "C–H 1.58 Å", "log10_prefactor": 15.0}, {"step": "CH2C(O)CHC(CH)O* → CH2C(O)CHCO* + CH*", "rev-vdW-DF2": [-0.68, 0.52, 7.8, 8.7, 9.4], "r²SCAN+rVV10": [-0.86, 0.52, 7.8, 8.7, 9.4], "optB88-vdW": [-0.59, 0.6, 7.0, 8.1, 8.8], "RPBE": [-0.45, 0.65, 6.4, 7.6, 8.4], "bonds_at_the_saddle": "C–C 1.82 Å", "log10_prefactor": 13.3}, {"step": "Rh(C2H4)2* → Rh(C2H4)* + C2H4*", "rev-vdW-DF2": [-0.11, 0.09, 11.3, 11.4, 11.5], "r²SCAN+rVV10": [-0.08, 0.11, 11.2, 11.4, 11.5], "optB88-vdW": [-0.11, 0.11, 11.2, 11.3, 11.4], "RPBE": [-0.23, 0.16, 10.7, 10.9, 11.1], "bonds_at_the_saddle": "Rh–C 2.60 Å", "log10_prefactor": 12.3}, {"step": "CH2C(O)CHCO* → CH2C(CH)O* + CO*", "rev-vdW-DF2": [-0.26, 0.82, 5.4, 6.9, 7.9], "r²SCAN+rVV10": [-0.28, 0.91, 4.4, 6.1, 7.3], "optB88-vdW": [-0.23, 0.81, 5.5, 7.0, 8.0], "RPBE": [-0.44, 0.6, 7.7, 8.8, 9.6], "bonds_at_the_saddle": "C–C 1.83 Å", "log10_prefactor": 14.1}, {"step": "CH2C(CH)O* → CH2C(C)O* + H*", "rev-vdW-DF2": [-0.1, 0.45, 10.3, 10.9, 11.4], "r²SCAN+rVV10": [-0.17, 0.56, 9.1, 10.0, 10.6], "optB88-vdW": [-0.02, 0.47, 10.1, 10.8, 11.3], "RPBE": [-0.04, 0.23, 12.6, 12.9, 13.1], "bonds_at_the_saddle": "C–H 1.55 Å", "log10_prefactor": 14.9}, {"step": "CH2C(C)O* → CH2CO* + C*", "rev-vdW-DF2": [-0.29, 0.55, 8.4, 9.3, 10.0], "r²SCAN+rVV10": [-0.39, 0.65, 7.3, 8.5, 9.3], "optB88-vdW": [-0.27, 0.54, 8.5, 9.4, 10.1], "RPBE": [-0.27, 0.39, 10.1, 10.8, 11.2], "bonds_at_the_saddle": "C–C 1.99 Å", "log10_prefactor": 14.2}, {"step": "Rh(C2H4)* → Rh* + C2H4*", "rev-vdW-DF2": [0.35, 0.52, 6.8, 7.7, 8.4], "r²SCAN+rVV10": [0.32, 0.46, 7.4, 8.2, 8.8], "optB88-vdW": [0.35, 0.52, 6.7, 7.7, 8.3], "RPBE": [0.61, 0.83, 3.4, 4.9, 6.0], "bonds_at_the_saddle": "Rh–C 2.78 Å", "log10_prefactor": 12.3}, {"step": "CH2CO* → CHCO* + H*", "rev-vdW-DF2": [-0.17, 0.5, 9.6, 10.3, 10.8], "r²SCAN+rVV10": [-0.14, 0.56, 8.9, 9.7, 10.3], "optB88-vdW": [-0.12, 0.55, 9.0, 9.8, 10.4], "RPBE": [-0.26, 0.4, 10.6, 11.2, 11.6], "bonds_at_the_saddle": "C–H 1.54 Å", "log10_prefactor": 14.7}, {"step": "CHCO* → CO* + CH*", "rev-vdW-DF2": [-1.19, 0.24, 11.0, 11.4, 11.7], "r²SCAN+rVV10": [-1.33, 0.2, 11.4, 11.8, 12.0], "optB88-vdW": [-1.13, 0.32, 10.1, 10.7, 11.0], "RPBE": [-1.11, 0.31, 10.2, 10.8, 11.1], "bonds_at_the_saddle": "C–C 1.59 Å", "log10_prefactor": 13.5}, {"step": "C2H4* → C2H4(g)", "times": "2", "rev-vdW-DF2": [1.26, 1.26, 3.3, 5.4, 6.9], "r²SCAN+rVV10": [1.49, 1.49, 0.7, 3.3, 5.1], "optB88-vdW": [1.23, 1.23, 3.6, 5.7, 7.2], "RPBE": [0.51, 0.51, 11.2, 12.0, 12.5], "log10_prefactor": 16.5}, {"step": "CO* → CO(g)", "times": "2", "rev-vdW-DF2": [2.1, 2.1, -5.7, -1.9, 0.7], "r²SCAN+rVV10": [2.3, 2.3, -7.8, -3.7, -0.8], "optB88-vdW": [2.0, 2.0, -4.6, -1.0, 1.5], "RPBE": [1.58, 1.58, -0.2, 2.7, 4.6], "log10_prefactor": 16.6}, {"step": "CH* → C* + H*", "times": "2", "rev-vdW-DF2": [0.28, 1.03, 3.5, 5.2, 6.4], "r²SCAN+rVV10": [0.17, 0.98, 3.9, 5.6, 6.8], "optB88-vdW": [0.35, 1.09, 2.8, 4.6, 5.9], "RPBE": [0.37, 1.1, 2.7, 4.5, 5.9], "bonds_at_the_saddle": "C–H 1.61 Å", "log10_prefactor": 14.2}, {"step": "2 H* → H2*, with no saddle by assumption", "times": "7/2", "note": "Many starts of H2* fell apart as they relaxed on the learned potential PET-MAD, so the simulation lets it split and rejoin with no saddle, beside any path that has one. DFT didn't test that.", "reaction_energy_eV": {"rev-vdW-DF2": 0.57, "r²SCAN+rVV10": 0.62, "optB88-vdW": 0.53, "RPBE": 0.53}}, {"step": "H2* → H2(g)", "times": "7/2", "rev-vdW-DF2": [0.47, 0.47, 9.4, 10.2, 10.7], "r²SCAN+rVV10": [0.65, 0.65, 7.4, 8.6, 9.3], "optB88-vdW": [0.39, 0.39, 10.3, 10.9, 11.3], "RPBE": [0.22, 0.22, 12.0, 12.3, 12.6], "log10_prefactor": 14.3}, {"step": "Rh* → Rh(s)", "reaction_energy_eV": {"rev-vdW-DF2": -1.55, "r²SCAN+rVV10": -1.62, "optB88-vdW": -1.47, "RPBE": -1.36}}]}, {"dose": "N2H4", "sum": "3/2 N2H4(g) + 3 C* → 3 HCN(g) + 3/2 H2(g)", "steps": [{"step": "N2H4(g) → N2H4*", "times": "3/2", "rev-vdW-DF2": [-1.56, 0.0, 5.2, 5.1, 5.1], "r²SCAN+rVV10": [-1.76, 0.0, 5.2, 5.1, 5.1], "optB88-vdW": [-1.52, 0.0, 5.2, 5.1, 5.1], "RPBE": [-0.6, 0.0, 5.2, 5.1, 5.1]}, {"step": "N2H4* → 2 NH2*", "times": "3/2", "rev-vdW-DF2": [-1.3, 0.39, 9.8, 10.4, 10.8], "r²SCAN+rVV10": [-1.44, 0.49, 8.8, 9.5, 10.1], "optB88-vdW": [-1.33, 0.33, 10.4, 10.9, 11.2], "RPBE": [-1.26, 0.33, 10.4, 10.9, 11.2], "bonds_at_the_saddle": "N–N 2.05 Å", "log10_prefactor": 13.8}, {"step": "NH2* → NH* + H*", "times": "3", "rev-vdW-DF2": [-0.28, 0.91, 5.2, 6.6, 7.6], "r²SCAN+rVV10": [-0.34, 0.91, 5.1, 6.5, 7.6], "optB88-vdW": [-0.22, 0.98, 4.4, 6.0, 7.1], "RPBE": [-0.19, 1.01, 4.0, 5.7, 6.8], "bonds_at_the_saddle": "N–H 1.41 Å", "log10_prefactor": 14.6}, {"step": "NH* → H* + N*", "times": "3", "rev-vdW-DF2": [0.08, 1.17, 2.4, 4.3, 5.7], "r²SCAN+rVV10": [-0.01, 1.18, 2.2, 4.2, 5.6], "optB88-vdW": [0.15, 1.23, 1.8, 3.8, 5.3], "RPBE": [0.13, 1.2, 2.0, 4.0, 5.4], "bonds_at_the_saddle": "N–H 1.46 Å", "log10_prefactor": 14.6}, {"step": "C* + N* → CN*", "times": "3", "rev-vdW-DF2": [0.47, 1.88, -6.2, -2.8, -0.4], "r²SCAN+rVV10": [0.58, 2.05, -8.1, -4.3, -1.6], "optB88-vdW": [0.36, 1.87, -6.2, -2.8, -0.3], "RPBE": [0.3, 1.81, -5.5, -2.2, 0.2], "bonds_at_the_saddle": "C–N 1.84 Å", "log10_prefactor": 13.7}, {"step": "CN* + H* → HCN*", "times": "3", "rev-vdW-DF2": [-0.02, 0.82, 4.6, 6.1, 7.2], "r²SCAN+rVV10": [0.11, 0.87, 4.0, 5.6, 6.8], "optB88-vdW": [-0.05, 0.84, 4.4, 5.9, 7.0], "RPBE": [-0.04, 0.81, 4.6, 6.1, 7.2], "bonds_at_the_saddle": "C–H 1.44 Å", "log10_prefactor": 13.3}, {"step": "HCN* → HCN(g)", "times": "3", "rev-vdW-DF2": [1.53, 1.53, 0.9, 3.6, 5.5], "r²SCAN+rVV10": [1.79, 1.79, -1.9, 1.4, 3.6], "optB88-vdW": [1.42, 1.42, 2.1, 4.7, 6.4], "RPBE": [0.79, 0.79, 8.8, 10.2, 11.1], "log10_prefactor": 17.1}, {"step": "2 H* → H2*", "times": "3/2", "rev-vdW-DF2": [0.57, 0.59, 7.6, 8.9, 9.8], "r²SCAN+rVV10": [0.62, 0.63, 7.1, 8.5, 9.4], "optB88-vdW": [0.53, 0.57, 8.1, 9.3, 10.1], "RPBE": [0.53, 0.55, 8.1, 9.3, 10.1], "bonds_at_the_saddle": "H–H 1.17 Å", "log10_prefactor": 14.1}, {"step": "H2* → H2(g)", "times": "3/2", "values": "as above"}]}]}, "competing_reactions": {"fastest_steps_of_each_reactant_and_ligand": {"Rh(C2H4)2(acac)*": [{"step": "Rh(C2H4)2(acac)* → Rh(CH3C(O)CHC(CH2)O)(C2H4)2* + H*", "values": "as above"}, {"step": "Rh(C2H4)2(acac)* → Rh(C2H4)(acac)* + C2H4*", "note": "Its top is the highest of several saddles.", "rev-vdW-DF2": [-0.13, 0.38, 9.3, 10.0, 10.4], "r²SCAN+rVV10": [-0.14, 0.44, 8.7, 9.4, 10.0], "optB88-vdW": [-0.09, 0.43, 8.8, 9.6, 10.1], "RPBE": [-0.2, 0.51, 8.0, 8.9, 9.5], "bonds_at_the_saddle": "Rh–C 2.12 Å", "log10_prefactor": 13.3}, {"step": "Rh(C2H4)2(acac)* → Rh(C2H4)2* + acac*", "rev-vdW-DF2": [0.0, 0.45, 9.1, 9.9, 10.5], "r²SCAN+rVV10": [0.02, 0.56, 7.9, 8.9, 9.7], "optB88-vdW": [0.07, 0.45, 9.0, 9.9, 10.5], "RPBE": [-0.17, 0.38, 9.8, 10.5, 11.0], "bonds_at_the_saddle": "Rh–O 2.90 Å", "log10_prefactor": 13.9}, {"step": "Rh(C2H4)2(acac)* → Rh(C2H4)2(acac)(g)", "rev-vdW-DF2": [2.46, 2.46, -6.2, -1.6, 1.6], "r²SCAN+rVV10": [3.12, 3.12, -13.2, -7.4, -3.3], "optB88-vdW": [2.48, 2.48, -6.4, -1.8, 1.4], "RPBE": [-0.47, 0.0, 13.0, 13.1, 13.1], "log10_prefactor": 20.0}], "N2H4*": [{"step": "acac* + N2H4* → Hacac* + NH2NH*", "rev-vdW-DF2": [-0.29, 0.26, 10.4, 10.7, 10.9], "r²SCAN+rVV10": [-0.32, 0.28, 10.3, 10.6, 10.8], "optB88-vdW": [-0.24, 0.29, 10.2, 10.5, 10.7], "RPBE": [-0.22, 0.37, 9.3, 9.8, 10.1], "bonds_at_the_saddle": "N–H 1.57 Å, O–H 1.08 Å", "log10_prefactor": 13.0}, {"step": "N2H4* → 2 NH2*", "values": "as above"}, {"step": "N2H4* → NH2NH* + H*", "rev-vdW-DF2": [-0.4, 0.83, 5.9, 7.1, 8.0], "r²SCAN+rVV10": [-0.5, 0.88, 5.4, 6.7, 7.6], "optB88-vdW": [-0.35, 0.86, 5.7, 6.9, 7.8], "RPBE": [-0.28, 0.88, 5.5, 6.7, 7.6], "bonds_at_the_saddle": "N–H 1.57 Å", "log10_prefactor": 14.4}, {"step": "N2H4* → N2H4(g)", "rev-vdW-DF2": [1.56, 1.56, 1.1, 3.8, 5.7], "r²SCAN+rVV10": [1.76, 1.76, -1.0, 2.1, 4.2], "optB88-vdW": [1.52, 1.52, 1.6, 4.2, 6.0], "RPBE": [0.6, 0.6, 11.4, 12.3, 12.9], "log10_prefactor": 17.6}], "C2H4*": [{"step": "C2H4* → CH2CH* + H*", "rev-vdW-DF2": [-0.07, 0.45, 9.0, 9.5, 9.9], "r²SCAN+rVV10": [-0.17, 0.44, 9.0, 9.6, 10.0], "optB88-vdW": [0.08, 0.56, 7.8, 8.6, 9.1], "RPBE": [0.13, 0.62, 7.2, 8.1, 8.7], "bonds_at_the_saddle": "C–H 1.61 Å", "log10_prefactor": 13.5}, {"step": "C2H4* → C2H4(g)", "values": "as above"}, {"step": "C2H4* → 2 CH2*", "rev-vdW-DF2": [0.23, 1.23, 0.4, 2.6, 4.1], "r²SCAN+rVV10": [0.11, 1.25, 0.2, 2.4, 3.9], "optB88-vdW": [0.42, 1.32, -0.6, 1.7, 3.4], "RPBE": [0.47, 1.39, -1.3, 1.1, 2.8], "bonds_at_the_saddle": "C–C 1.97 Å", "log10_prefactor": 13.4}], "acac*": [{"step": "acac* → CH3C(O)CHC(CH2)O* + H*", "rev-vdW-DF2": [-0.29, 0.39, 10.5, 11.1, 11.4], "r²SCAN+rVV10": [-0.41, 0.32, 11.2, 11.6, 11.9], "optB88-vdW": [-0.25, 0.46, 9.8, 10.4, 10.9], "RPBE": [-0.26, 0.43, 10.1, 10.7, 11.2], "bonds_at_the_saddle": "C–H 1.42 Å", "log10_prefactor": 14.5}, {"step": "acac* + N2H4* → Hacac* + NH2NH*", "values": "as above"}]}, "the_precursor_alone": {"about": "One dose and purge of the precursor on the clean face at 400 °C, in rev-vdW-DF2's simulation.", "gases_given_off_less_taken_up_per_nm2": {"H2(g)": 11, "CO(g)": 4.7, "C2H4(g)": 3.1, "Rh(C2H4)2(acac)(g)": -2.4, "C2H2(g)": 0.052, "CH2CO(g)": 0.022}, "left_on_each_nm2": {"C2*": 4.1, "C*": 1.8, "CHC*": 0.056}, "one_of_its_routes": "Rh(C2H4)2(acac)(g) → Rh(s) + 2 C2H4(g) + 2 CO(g) + 7/2 H2(g) + 3/2 C2*", "steps": [{"step": "Rh(C2H4)2(acac)(g) → Rh(C2H4)2(acac)*", "values": "as above"}, {"step": "Rh(C2H4)2(acac)* → Rh(C2H4)2* + acac*", "values": "as above"}, {"step": "acac* → CH3C(O)CHC(CH2)O* + H*", "values": "as above"}, {"step": "CH3C(O)CHC(CH2)O* → CH2C(O)CHC(CH2)O* + H*", "values": "as above"}, {"step": "CH2C(O)CHC(CH2)O* → CH2C(O)CHC(CH)O* + H*", "values": "as above"}, {"step": "CH2C(O)CHC(CH)O* → CH2C(O)CHCO* + CH*", "values": "as above"}, {"step": "Rh(C2H4)2* → Rh(C2H4)* + C2H4*", "values": "as above"}, {"step": "CH2C(O)CHCO* → CH2C(CH)O* + CO*", "values": "as above"}, {"step": "CH2C(CH)O* → CH2C(C)O* + H*", "values": "as above"}, {"step": "CH2C(C)O* → CH2CO* + C*", "values": "as above"}, {"step": "Rh(C2H4)* → Rh* + C2H4*", "values": "as above"}, {"step": "CH2CO* → CHCO* + H*", "values": "as above"}, {"step": "CHCO* → CO* + CH*", "values": "as above"}, {"step": "C2H4* → C2H4(g)", "times": "2", "values": "as above"}, {"step": "CO* → CO(g)", "times": "2", "values": "as above"}, {"step": "CH* → C* + H*", "times": "1/2", "values": "as above"}, {"step": "CH* + C* → CHC*", "times": "3/2", "rev-vdW-DF2": [0.45, 1.33, -1.1, 1.3, 3.1], "r²SCAN+rVV10": [0.57, 1.42, -2.1, 0.5, 2.4], "optB88-vdW": [0.45, 1.31, -1.0, 1.5, 3.2], "RPBE": [0.42, 1.3, -0.8, 1.6, 3.3], "bonds_at_the_saddle": "C–C 2.29 Å", "log10_prefactor": 13.0}, {"step": "CHC* → C2* + H*", "times": "3/2", "rev-vdW-DF2": [0.56, 1.32, 0.6, 2.9, 4.5], "r²SCAN+rVV10": [0.49, 1.31, 0.7, 2.9, 4.5], "optB88-vdW": [0.6, 1.36, 0.2, 2.6, 4.2], "RPBE": [0.59, 1.35, 0.3, 2.6, 4.2], "bonds_at_the_saddle": "C–H 1.63 Å", "log10_prefactor": 14.5}, {"step": "2 H* → H2*, with no saddle by assumption", "times": "7/2", "values": "as above"}, {"step": "H2* → H2(g)", "times": "7/2", "values": "as above"}, {"step": "Rh* → Rh(s)", "values": "as above"}]}, "by_thermodynamics": {"about": "Each reactant's most favourable overall reaction by itself or with the film, whatever its rate, among the calculated solids and this network's gases, by rev-vdW-DF2's free energy at 300 °C.", "Rh(C2H4)2(acac)": {"reaction": "Rh(C2H4)2(acac)(g) → Rh(s) + 17/4 C(s) + CO2(g) + 15/4 CH4(g)", "electronic energy, and free energy at 200, 300 and 400 °C with each gas at 1 bar, in eV": {"rev-vdW-DF2": [-3.92, -6.36, -6.82, -7.26], "r²SCAN+rVV10": [-3.89, -6.33, -6.79, -7.23], "optB88-vdW": [-3.87, -6.32, -6.78, -7.22], "RPBE": [-3.81, -6.25, -6.71, -7.15]}, "agreement": "The functionals agree on the sign at 300 °C, where they differ by up to 0.11 eV, or 2% of its mean size."}, "N2H4": {"reaction": "N2H4(g) → 2 H2(g) + N2(g)", "electronic energy, and free energy at 200, 300 and 400 °C with each gas at 1 bar, in eV": {"rev-vdW-DF2": [-0.21, -1.88, -2.13, -2.38], "r²SCAN+rVV10": [-0.06, -1.73, -1.98, -2.23], "optB88-vdW": [-0.34, -2.0, -2.25, -2.51], "RPBE": [-0.4, -2.07, -2.32, -2.57]}, "agreement": "The functionals agree on the sign at 300 °C, where they differ by up to 0.34 eV, or 16% of its mean size."}}, "decomposition_in_the_gas": {"method": "Single points in Gaussian bases in our DFT code, on PBE0-D3(BJ) structures, for the single steps that a search with the learned potential OrbMol-v2 found likeliest. Saddles have transition-state theory's rates, and bonds that break without one a ceiling, from rejoining at every collision. The rates are for 10 Pa of the vapour in 100 Pa of N2, and are forward ones alone, so less is lost where the products rejoin. Surfaces, chains and routes of several steps aren't counted, and can be far faster. Against 5 measured rates of silanes' and aluminium alkyls' eliminations at high pressure, the rates were off by a mean factor of 18.1 in ωB97M-V, 19.8 in PBE0-D3(BJ) and 86.0 in r²SCAN-D4. As free-energy barriers, in ωB97M-V, 8 differences between them of over 0.2 eV (0.68 on average) were 29% off, and 100% had the right sign. So ωB97M-V missed our pass mark (tenfold, with differences under 50% off and 85% right in sign). No transition metal's rate was checked, nor the slowing at low pressure. These rates aren't in the simulation.", "Rh(C2H4)2(acac)": {"fastest_at_400_°C": "Rh(C2H4)2(acac) → Rh(C2H4)(acac) + C2H4", "log10 of a ceiling on the calculated channels' forward rate per second at 200, 300 and 400 °C": {"ωB97M-V": [1.4, 4.4, 6.1], "PBE0-D3(BJ)": [0.0, 3.3, 5.5], "r²SCAN-D4": [-1.6, 2.0, 4.5], "ωB97M(2)": [-1.4, 2.2, 4.6], "CCSD(T)": [-1.0, 2.5, 4.9]}}, "N2H4": {"fastest_at_400_°C": "N2H4 → 2 NH2", "doubts": ["The total lacks N2H4 → NHNH + H2, which has no rate but may be faster."], "log10 of a ceiling on the calculated channels' forward rate per second at 200, 300 and 400 °C": {"ωB97M-V": [-16.7, -11.6, -8.0], "PBE0-D3(BJ)": [-16.1, -11.1, -7.6], "r²SCAN-D4": [-13.5, -9.0, -5.9], "ωB97M(2)": [-16.8, -11.7, -8.1], "CCSD(T)": [-15.6, -10.7, -7.3]}}}}, "simulated_growth": {"about": "Simulated every 25 °C. Growth is the metal's atoms a nm² in the last cycle, and counts from 0.15. It's unlimited, as in chemical vapour deposition, if it's over 30 or if a dose of the precursor by itself still deposits over a quarter as much after 200 to 1,900 s of it, on the shared steps, which lack any traps or routes that this cycle's add. That deposit may then still be changing, by tenfold or more. What one reactant deposits otherwise is named at about that share, and etching is a net loss of the metal. Such rates assume an endless supply of gas. Self-limited growth needn't be saturated, since the cycle may clear the residues that stop a reactant by itself. A window is where growth is self-limited, the metal's share of the deposit is within 9 at.% of the film's, the precursor doesn't go on depositing with its residues, and no foreign solid is named. One is named only if it's favoured at the end of every dose (in unlimited growth, of the precursor's), among the elements and the incomplete set of compounds, nearly all binary, that were calculated. The face also has to hold over one atom a nm² of each of its foreign elements, even if only in whole ligands, so a solid may be favoured within a window too. Of several, the one that gains most for each of its atoms is named, though another may be more stable. All four functionals put every checked deposition from a halide, a carbonyl or RuO4 too far uphill, by about half of its enthalpy's mean size, so a lack of growth, or etching, may be false even where they agree.", "doubt": "The precursor's carbon has no sink in the model's main runs, so any that stays shuts the face, and limits the growth by assumption. A lack of deposition by the precursor alone, or a window's upper end, is therefore no sign that it's stable. In the other limit, if its carbon can also become graphite with no barrier, which may be too easy, the precursor alone first goes on depositing at 150 °C in rev-vdW-DF2. Only bare C atoms and chains become graphite, so any other fragments can jam the face, and delay that by over 100 K.", "rev-vdW-DF2": {"outcomes": {"50 to 175 °C": "no growth of Rh, with solid C favoured", "200 °C": "self-limited growth, with solid C favoured", "225 to 650 °C": "self-limited growth"}, "°C": [100, 150, 200, 250, 300, 350, 400], "Rh in a cycle": [0, 0, 0.38, 2.2, 2.6, 3.0, 3.3], "Rh from the precursor alone, with no sink for its carbon": [0, 0, 0, 0, 0, 0, 0], "Rh from the precursor alone, if its residues can form solids, and its carbon graphite, with no barrier": [0.028, 0.38, 3.2, 44, 410, 2700, 13000], "C left in broken ligands by its first dose": [14, 13, 10, 9.7, 10, 10, 10], "at_175_°C_where_the_cycles_give_no_growth": {"left_on_each_nm2": {"N*": 7.9, "CH*": 4.7, "CH3C*": 2.6, "CHC*": 0.44}, "most_limiting_step": "C* + N* → CN*, in the dose and purge of N2H4. Its barrier on the bare face is 1.88 eV. Made ten times faster both ways, it raises the growth a few cycles later from 0.031 to 0.19, the most of 29 tried that pile up no residue. Over the last 20 of 200 more cycles the mean growth is 0.21 with that haste, and 0.031 without."}}, "r²SCAN+rVV10": {"outcomes": {"50 to 225 °C": "no growth of Rh, with solid C favoured", "250 °C": "self-limited growth, with solid C favoured", "275 to 650 °C": "self-limited growth"}, "°C": [100, 150, 200, 250, 300, 350, 400], "Rh in a cycle": [0, 0, 0.0075, 0.41, 2.9, 3.2, 3.4], "Rh from the precursor alone, with no sink for its carbon": [0, 0, 0, 0, 0, 0.0064, 0.0066], "Rh from the precursor alone, if its residues can form solids, and its carbon graphite, with no barrier": [0.016, 0.027, 1.5, 25, 250, 1800, 8900], "C left in broken ligands by its first dose": [16, 15, 12, 12, 11, 11, 12], "at_225_°C_where_the_cycles_give_no_growth": {"left_on_each_nm2": {"N*": 7.9, "CH3C*": 3.7, "CH*": 3.1, "CHC*": 0.9}, "most_limiting_step": "C* + N* → CN*, in the dose and purge of N2H4. Its barrier on the bare face is 2.05 eV. Made ten times faster both ways, it raises the growth a few cycles later from 0.051 to 0.33, the most of 29 tried that pile up no residue. Over the last 20 of 200 more cycles the mean growth is 0.33 with that haste, and 0.051 without."}}, "optB88-vdW": {"outcomes": {"50 to 175 °C": "no growth of Rh, with solid C favoured", "200 °C": "self-limited growth, with solid C favoured", "225 to 650 °C": "self-limited growth"}, "°C": [100, 150, 200, 250, 300, 350, 400], "Rh in a cycle": [0.0059, 0, 0.55, 2.5, 2.8, 3.4, 4.0], "Rh from the precursor alone, with no sink for its carbon": [0, 0, 0, 0.0062, 0.011, 0.013, 0.017], "Rh from the precursor alone, if its residues can form solids, and its carbon graphite, with no barrier": [0.0087, 0.78, 13, 170, 1400, 8500, 39000], "C left in broken ligands by its first dose": [15, 13, 12, 11, 11, 11, 11], "at_175_°C_where_the_cycles_give_no_growth": {"left_on_each_nm2": {"N*": 7.9, "CH3C*": 3.6, "CH*": 3.5, "CHC*": 0.4}, "most_limiting_step": "C* + N* → CN*, in the dose and purge of N2H4. Its barrier on the bare face is 1.87 eV. Made ten times faster both ways, it raises the growth a few cycles later from 0.059 to 0.32, the most of 36 tried that pile up no residue. Over the last 20 of 200 more cycles the mean growth is 0.32 with that haste, and 0.059 without."}}, "RPBE": {"outcomes": {"50 to 650 °C": "no growth of Rh"}, "°C": [100, 150, 200, 250, 300, 350, 400], "Rh in a cycle": [0, 0, 0, 0, 0, 0, 0], "Rh from the precursor alone, with no sink for its carbon": [0, 0, 0, 0, 0, 0, 0], "Rh from the precursor alone, if its residues can form solids, and its carbon graphite, with no barrier": [0, 0, 0, 0, 0, 0, 0], "C left in broken ligands by its first dose": [0, 0, 0, 0, 0, 0, 0], "at_400_°C_where_the_cycles_give_no_growth": {"left_on_each_nm2": {"N*": 4.6}, "most_limiting_step": "Rh(C2H4)2(acac)* → Rh(C2H4)2* + acac*, in the dose and purge of Rh(C2H4)2(acac). Its barrier on the bare face is 0.38 eV. Made ten times faster both ways, it raises the growth a few cycles later from 4.2e-08 to 3.6e-07, the most of 42 tried that pile up no residue. Over the last 20 of 200 more cycles the mean growth is 3.6e-07 with that haste, and 4.2e-08 without."}}, "rev-vdW-DF2, if every adsorbate crowds every other": {"50 to 175 °C": "no growth of Rh, with solid C favoured", "200 to 300 °C": "no growth of Rh", "325 to 650 °C": "self-limited growth"}}, "one_simulated_cycle": {"about": "Cycle 3 of rev-vdW-DF2's simulation at 325 °C, on each nm². Only the largest amounts are given.", "doses": [{"dose": "Rh(C2H4)2(acac)", "gases_given_off_less_taken_up": {"H2(g)": 12, "CO(g)": 5.8, "C2H4(g)": 3.8, "Rh(C2H4)2(acac)(g)": -2.9, "HCN(g)": 2.8, "C2H2(g)": 0.018, "CH2CO(g)": 0.0087}, "left_after_its_purge": {"N*": 3.6, "C2*": 2.8, "C*": 1.8, "CHC*": 0.83, "CH*": 0.72}}, {"dose": "N2H4", "gases_given_off_less_taken_up": {"H2(g)": 530, "N2H4(g)": -320, "N2(g)": 210, "NHNH(g)": 110, "HCN(g)": 9.7, "NH3(g)": 1.5}, "left_after_its_purge": {"N*": 6.4}}]}, "simulated_window_up_to_400_°C": {"rev-vdW-DF2": "225 to 400 °C", "r²SCAN+rVV10": "275 to 400 °C", "optB88-vdW": "225 to 400 °C", "RPBE": "none", "agreement": "The functionals disagree on whether there is one.", "rev-vdW-DF2, if every adsorbate crowds every other": "325 to 400 °C", "what the precursor's own deposition leaves of each window if its carbon can also become graphite with no barrier": {"rev-vdW-DF2": "none", "r²SCAN+rVV10": "none", "optB88-vdW": "none"}, "caveat": "Within rev-vdW-DF2's window, a long dose of the precursor by itself favours solid C. It might go on decomposing on that solid, which the model can't show, so a real window may end far lower.", "solids_within_a_cycle": "At 325 °C rev-vdW-DF2 favours solid C after Rh(C2H4)2(acac), by 1.04 eV an atom. The model keeps such atoms on top, for another dose to remove, so a real film may be less pure, or that solid.", "self-limited growth, without the window's other conditions": {"rev-vdW-DF2": "200 to 400 °C", "r²SCAN+rVV10": "250 to 400 °C", "optB88-vdW": "200 to 400 °C", "RPBE": "none"}}}